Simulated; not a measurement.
{"formula": "HfBeSi", "space_group": "P6_3/mmc", "property": "shifts of the vibrations at Γ with pressure", "method": {"name": "harmonic modes at Γ, from force constants by perturbation theory in r²SCAN, in cells with 2% less and more volume, with the shape and atoms relaxed", "program": "The DFT code, with our own scripts for the modes and their slopes", "known_error": "In our only test on a metal, Sb, the slope was nearly twice the measured one, while in 14 insulators without moments, half of 62 measured slopes, all under 10 cm⁻¹ per GPa, were met within 0.4."}, "notes": ["A Grüneisen parameter is −d ln ν/d ln V, and a slope is that times the frequency over the bulk modulus, both at zero pressure and 0 K.", "In our tests, two codes' Grüneisen parameters differed by up to 0.15 for lines above 170 cm⁻¹, and mostly by up to 0.4 for those from 90 to 150, and none under 90 was compared. For a line near 90 cm⁻¹ that pressure softens fast, they were −5.9 and −4.4.", "In our tests on 20 non-magnetic metals in r²SCAN, 1.5 times the k-points along each axis changed the highest line's Grüneisen parameter by 3% or less in 18, and by 10 and 14% in the other two.", "The k-points can move a metal's low modes far: in our tests a denser mesh raised one by half in one metal, and made a large imaginary one real in another.", "The values leave out spin–orbit coupling."], "caution": "Some of these results are doubtful; see the notes after them.", "structure": {"cell": {"a": 3.697, "c": 7.098}, "sites": [["Hf", "2a", 0, 0, 0], ["Be", "2c", "1/3", "2/3", 0.25], ["Si", "2d", "1/3", "2/3", 0.75]], "relaxed_in": "r²SCAN", "starting_structure": "a calculated one from the Materials Project"}, "values": {"highest_mode_slope_cm-1_per_GPa": 5.4, "highest_mode_gruneisen_parameter": 1.2, "least_gruneisen_parameter_of_modes_from_50_cm-1": 1.12, "modes": [{"frequency_cm-1": 132, "symmetry": "E2u", "allowed_in": "neither Raman nor infrared", "gruneisen_parameter": 1.8, "slope_cm-1_per_GPa": 1.6, "kinetic_energy_and_motion": "Hf 100%"}, {"frequency_cm-1": 152, "symmetry": "B2u", "allowed_in": "neither Raman nor infrared", "gruneisen_parameter": 2.3, "slope_cm-1_per_GPa": 2.3, "kinetic_energy_and_motion": "Hf 100%"}, {"frequency_cm-1": 279, "symmetry": "E2g", "allowed_in": "Raman", "gruneisen_parameter": 1.48, "slope_cm-1_per_GPa": 2.7, "kinetic_energy_and_motion": "Si 80%, Be 20%"}, {"frequency_cm-1": 291, "symmetry": "B1g", "allowed_in": "neither Raman nor infrared", "gruneisen_parameter": 1.41, "slope_cm-1_per_GPa": 2.7, "kinetic_energy_and_motion": "Si 87%"}, {"frequency_cm-1": 297, "symmetry": "A2u", "allowed_in": "infrared", "gruneisen_parameter": 1.58, "slope_cm-1_per_GPa": 3.1, "kinetic_energy_and_motion": "Si 86%"}, {"frequency_cm-1": 302, "symmetry": "E1u", "allowed_in": "infrared", "gruneisen_parameter": 1.55, "slope_cm-1_per_GPa": 3.1, "kinetic_energy_and_motion": "Si 67%, Hf 17%, Be 16%"}, {"frequency_cm-1": 371, "symmetry": "B1g", "allowed_in": "neither Raman nor infrared", "gruneisen_parameter": 1.29, "slope_cm-1_per_GPa": 3.1, "kinetic_energy_and_motion": "Be 87%"}, {"frequency_cm-1": 374, "symmetry": "A2u", "allowed_in": "infrared", "gruneisen_parameter": 1.12, "slope_cm-1_per_GPa": 2.8, "kinetic_energy_and_motion": "Be 96%"}, {"frequency_cm-1": 689, "symmetry": "E2g", "allowed_in": "Raman", "gruneisen_parameter": 1.27, "slope_cm-1_per_GPa": 5.8, "kinetic_energy_and_motion": "Be 80%, Si 20%; stretches Be–Si"}, {"frequency_cm-1": 691, "symmetry": "E1u", "allowed_in": "infrared", "gruneisen_parameter": 1.2, "slope_cm-1_per_GPa": 5.4, "kinetic_energy_and_motion": "Be 80%, Si 20%; stretches Be–Si"}], "bulk_modulus_GPa": 152, "percent_change_of_axes_for_1_percent_of_volume": {"a": 0.29, "c": 0.41}}, "ground_state": {"method": "r²SCAN", "program": "dft", "energy_above_hull_meV_per_atom": 0, "magnetic_order": "none"}, "notes_on_the_results": {"notes": ["If it's really a metal, free electrons largely hide the infrared lines.", "A separate calculation of its harmonic spectrum, by frozen waves, found no imaginary mode at its own wavevectors."]}, "run_times": {"this_property": ["r²SCAN relaxation in a fixed cell, 5 runs (6 atoms, 1,183 k-points, 1 step): 5 to 8 s each on 4 vCPUs (AMD EPYC), summing to 36 s.", "r²SCAN DFPT Γ-point phonons with their ground state, 3 runs (6 atoms, 1,183 k-points): 77 s to 2.5 min each on 16 vCPUs, summing to 6.0 min.", "Together these used 98 vCPU-minutes."]}}